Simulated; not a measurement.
{"formula": "MoFe3", "space_group": "Fm-3m", "property": "magnetic ground state among collinear orders", "method": {"name": "r²SCAN", "program": "dft", "known_error": "On metals of V to Ni other than oxides and halides in our tests, it told rightly whether a magnet has a net moment or is an antiferromagnet in 82 of 96, made strong magnets' net moments 14% too large on average, and gave moments to 13 of 22 that have no magnetic order. Its competing phases and elements may have used any of our builds. Put on one zero, their energies agreed within 0.13 meV per atom in nine of ten, but about one magnetic run in fifty ended in another state."}, "notes": ["The moments are spins alone, and a site's is that within a sphere whose radius is about 0.4 of its atom's shortest bond.", "A label such as Fe1 counts that element's sites, in the structure's order.", "The polarisation is averaged over about 0.1 eV.", "Moments that are too large can reverse the polarisation's sign, as they do in iron.", "r²SCAN puts the magnetic metals Cr, Fe and Co too low in energy beside many of their compounds, so one that has been made can seem unstable, most of all where that element is among its competing phases.", "In our tests r²SCAN made most magnetic metals' net moments too large, a few by over half. A weak moment can be several times too large, and even a large one may not be real."], "caution": "Some of these results are doubtful; see the notes after them.", "structure": {"cell": {"a": 5.861}, "sites": [["Mo", "4a", 0, 0, 0], ["Fe", "4b", 0.5, 0.5, 0.5], ["Fe", "8c", 0.25, 0.25, 0.25]], "relaxed_in": "r²SCAN", "starting_structure": "a calculated one from the Open Quantum Materials Database"}, "values": {"magnetic_order": "ferrimagnetic", "kind_of_order_is_decided_in_this_method": true, "net_moment_μB_per_formula_unit": 6.69, "magnetisation_T": 1.55, "site_moments_μB": {"Mo": -0.52, "Fe1": 2.81, "Fe2": 2.44}, "spin_polarisation_at_fermi_level_percent": 40, "list_of_orders": [{"order": "parallel spins on Fe1 and Fe2 with Mo opposed", "energy_meV_per_magnetic_atom": 0}, {"order": "spins opposed in 1/4 of the Fe1–Fe2 pairs at 2.54 Å and 1/3 of the Fe2–Fe2 pairs at 2.93 Å", "energy_meV_per_magnetic_atom": 75}, {"order": "spins opposed in 1/4 of the Fe1–Fe2 pairs at 2.54 Å and half of the Fe2–Fe2 pairs at 2.93 Å", "energy_meV_per_magnetic_atom": 95}, {"order": "spins opposed in all of the Fe1–Fe2 pairs at 2.54 Å and none of the Fe2–Fe2 pairs at 2.93 Å", "energy_meV_per_magnetic_atom": 483}]}, "ground_state": {"method": "r²SCAN", "program": "dft", "energy_above_hull_meV_per_atom": 118}, "notes_on_the_results": {"notes": ["By their coarse meshes of k-points, the list's energies can be several meV off.", "This is the lowest state found from ten collinear starts. The list's distances and energies, per Fe, are from rougher runs with fewer k-points, on the structure relaxed from parallel spins. With the two compared states relaxed and with the full k-points, the best other state of short period whose large spins aren't parallel (spins opposed in 1/4 of the Fe1–Fe2 pairs at 2.54 Å and half of Fe2–Fe2 at 2.93 Å) lies 82 meV per Fe higher. An order that turns over less often, as with two layers up and two down, or unevenly, as with one spin in four, lies closer to parallel spins, at +65 meV per Fe with the full k-points, but isn't counted as the best other state. The list leaves out further states, from +220 up."]}}